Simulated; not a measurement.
{"material": "amorphous C₆₆H₃₄ at 2.601 g/cm³", "family": "covalent amorphous films", "design": {"base": "C", "second": "H", "second_percent": 34, "third": null, "third_percent": 0, "fourth": null, "fourth_percent": 0, "packing": 97}, "nominal_atomic_percent": {"C": 66.0, "H": 34.0}, "method": "One cell of this glass, which learned potentials quenched from the melt and DFT then relaxed. One cell's values scatter about the glass's. Springs hindered gas molecules from forming while it was hot, and where there is Si they also hinder any O from bonding to C or H. The density is an input. So fast a quench leaves far more dangling bonds than a real film has, and the composition may really crystallise or unmix. VASP then calculated the cells in r²SCAN+rVV10 at one k-point, without spin. A cell counts as relaxed if no force is over 0.15 eV/Å. A learned potential proposes how the ions follow a strain or a field, and directions in which it slides are pinned. That can leave one cell's modulus a fifth too high. The moduli are Voigt's averages, an upper bound. Neighbours are counted within 0.4 Å of the sum of their covalent radii but not across four-membered rings, and their means are over the atoms other than hydrogen. The mean bond length averages each kind of bond's median, and leaves out bonds to hydrogen. The formation energy is from the elements' crystals and molecules, whose runs had their own cutoff and k-meshes, with no correction. The electrons' responses are plain r²SCAN's. The spectrum is of independent electrons on a finer mesh, with the empty bands raised by HSE06's shift. The index is at 633 nm, from ε∞ in a finite field, with that spectrum's dispersion. A defect's absorption can pull a cell's index below √ε∞.", "check_against_measurements": {"summary": "Against measurements on deposited films, at their measured densities, this method's mean error, and its root-mean-square error in a change, were: Young's modulus 15% high and 31% (9 cases, and 4 with no value); index 31% high and 76% (10 cases, and 7 with no value); dielectric constant κ 4% low and 23% (13 cases, and 1 with no value). Over amorphous materials of all sorts, they were 1% high and 2% for 50 bond lengths, and 1% high and 13% for 53 coordination numbers. The index did no better than predicting no change. No formation energy or thermal conductivity was compared.", "properties": {"Young's modulus": {"bar": "missed, with an error in a change of 31%, against a bar of 22% and 143% for predicting no change", "least_change_taken_as_resolved": "37%"}, "dielectric constant κ": {"bar": "missed, with an error in a change of 23%, against a bar of 15% and 40% for predicting no change", "least_change_taken_as_resolved": "27%"}, "mean bond length": {"bar": "missed, with an error in a change of 2.7% among films, against a bar of 2% and 22% for predicting no change", "least_change_taken_as_resolved": "4%"}, "mean coordination number": {"bar": "missed, with an error in a change of 13% (15% among films), against a bar of 10% and 69% for predicting no change", "least_change_taken_as_resolved": "17%"}}, "failed": {"refractive index": "an error in a change of 76%, against a bar of 3.5% and 18% for predicting no change"}}, "atoms_in_the_cell": {"C": 86, "H": 44}, "density_g_per_cm3": 2.601, "youngs_modulus_gpa": 466.343, "mean_coordination": 3.698, "mean_bond_length_angstrom": 1.501, "formation_energy_ev_per_atom": 0.309, "pressure_gpa": 24.922, "bulk_modulus_gpa": 284.46, "shear_modulus_gpa": 190.07, "hse06_gap_between_levels_at_gamma_ev": 0.16, "failures": ["It gave no response to a field. Its gap in r²SCAN is under 0.25 eV, which is too narrow for a finite field."], "structure_from_the_learned_potential": {"cubic_cell_side_angstrom": 8.827, "positions_angstrom": {"C": [[8.179, 8.556, 2.253], [3.12, 6.914, 0.301], [3.204, 1.539, 5.588], [6.733, 3.872, 0.85], [0.8, 4.088, 3.286], [5.338, 2.256, 6.297], [3.572, 1.106, 3.294], [3.208, 8.466, 3.313], [7.427, 2.17, 2.324], [1.791, 8.064, 3.041], [2.519, 5.747, 3.162], [1.129, 1.588, 2.327], [8.421, 1.417, 6.418], [0.149, 6.312, 2.803], [2.378, 4.372, 0.444], [6.356, 4.785, 1.894], [6.324, 6.274, 1.748], [5.484, 2.726, 3.361], [4.84, 5.187, 4.069], [2.254, 4.267, 3.002], [3.088, 2.657, 6.648], [8.199, 8.12, 4.517], [3.489, 7.699, 7.815], [1.748, 0.441, 8.559], [6.66, 7.17, 7.459], [6.996, 3.098, 3.399], [7.763, 0.606, 4.309], [1.927, 1.906, 8.71], [1.674, 7.052, 0.799], [5.508, 0.514, 1.511], [2.763, 2.054, 4.19], [8.026, 7.365, 3.204], [3.16, 3.526, 3.986], [1.57, 6.694, 2.387], [6.899, 5.872, 6.69], [0.994, 2.916, 7.93], [6.96, 8.587, 7.055], [8.428, 2.487, 7.458], [3.33, 1.309, 1.82], [0.917, 4.079, 0.092], [5.442, 1.632, 7.65], [4.088, 4.16, 5.034], [7.366, 0.803, 2.932], [0.926, 0.128, 2.113], [7.31, 5.43, 5.303], [2.36, 0.404, 6.031], [6.565, 0.82, 8.11], [1.703, 4.73, 6.294], [8.418, 8.818, 6.761], [2.187, 2.178, 1.443], [5.845, 0.377, 2.968], [7.133, 4.566, 3.119], [2.324, 8.563, 7.385], [7.259, 2.616, 0.998], [3.874, 6.928, 6.559], [3.91, 6.145, 3.442], [8.753, 7.851, 5.709], [4.586, 3.755, 3.752], [8.605, 5.03, 3.004], [1.421, 8.513, 0.796], [7.925, 3.746, 6.854], [6.568, 6.801, 3.168], [7.633, 8.397, 0.948], [7.679, 3.993, 5.581], [7.621, 4.905, 7.675], [3.2, 2.24, 8.051], [2.659, 3.62, 1.673], [4.328, 3.447, 6.311], [6.391, 4.411, 8.426], [1.324, 1.865, 3.818], [4.411, 1.751, 8.522], [5.623, 7.865, 3.61], [3.406, 5.45, 0.235], [4.503, 1.277, 1.026], [5.002, 1.362, 3.795], [7.919, 1.626, 5.193], [0.461, 3.034, 4.012], [8.785, 5.234, 8.684], [4.702, 1.251, 5.344], [4.193, 7.495, 3.438], [6.479, 0.147, 0.596], [6.403, 5.529, 4.076], [1.719, 3.282, 6.621], [7.899, 2.94, 4.587], [7.697, 1.83, 8.61], [0.794, 6.44, 8.501]], "H": [[6.297, 2.574, 5.963], [4.577, 7.5, 5.972], [4.545, 4.139, 7.103], [2.466, 5.243, 6.841], [1.169, 2.793, 5.831], [5.907, 5.428, 6.671], [1.902, 4.871, 5.254], [4.157, 5.225, 0.985], [6.457, 8.823, 6.134], [2.946, 3.581, 8.577], [1.356, 0.793, 5.924], [1.318, 7.997, 4.012], [1.624, 7.788, 7.127], [7.219, 6.985, 8.349], [5.702, 5.23, 8.558], [3.027, 6.758, 5.907], [4.339, 5.972, 6.707], [3.744, 3.556, 1.717], [8.481, 1.188, 0.163], [5.334, 2.663, 2.275], [0.742, 5.164, 6.489], [3.746, 7.357, 1.077], [0.522, 3.619, 0.995], [5.426, 6.671, 1.299], [5.826, 7.984, 4.673], [4.892, 0.254, 5.695], [1.501, 6.228, 7.731], [0.174, 7.2, 8.085], [8.245, 5.858, 4.964], [2.996, 0.309, 1.498], [0.961, 1.003, 4.333], [8.313, 8.119, 0.191], [0.446, 6.941, 5.94], [4.318, 8.341, 8.085], [5.645, 7.142, 7.826], [5.314, 4.541, 2.102], [2.462, 8.434, 5.311], [5.933, 3.667, 7.806], [3.899, 5.241, 8.13], [2.054, 5.926, 4.152], [0.16, 2.072, 2.103], [7.141, 6.601, 1.125], [0.166, 8.697, 7.653], [8.305, 5.357, 0.813]]}}, "structure_relaxed_by_dft": {"cubic_cell_side_angstrom": 8.827, "positions_angstrom": {"C": [[8.178, 8.55, 2.252], [3.116, 6.973, 0.321], [3.197, 1.533, 5.57], [6.708, 3.85, 0.843], [0.799, 4.089, 3.262], [5.336, 2.256, 6.294], [3.571, 1.114, 3.275], [3.214, 8.464, 3.313], [7.407, 2.163, 2.332], [1.783, 8.07, 3.031], [2.509, 5.746, 3.161], [1.131, 1.601, 2.312], [8.417, 1.418, 6.418], [0.147, 6.313, 2.798], [2.412, 4.395, 0.412], [6.357, 4.782, 1.888], [6.333, 6.267, 1.735], [5.481, 2.715, 3.365], [4.832, 5.166, 4.071], [2.262, 4.262, 2.97], [3.078, 2.631, 6.637], [8.212, 8.109, 4.507], [3.481, 7.704, 7.811], [1.725, 0.451, 8.551], [6.653, 7.159, 7.47], [6.983, 3.093, 3.408], [7.751, 0.597, 4.307], [1.925, 1.914, 8.719], [1.652, 7.069, 0.787], [5.515, 0.501, 1.506], [2.763, 2.056, 4.179], [8.02, 7.365, 3.196], [3.164, 3.526, 3.974], [1.563, 6.7, 2.379], [6.879, 5.864, 6.685], [0.996, 2.932, 7.954], [6.955, 8.569, 7.055], [8.434, 2.493, 7.459], [3.341, 1.3, 1.812], [0.907, 4.101, 0.108], [5.451, 1.621, 7.633], [4.085, 4.156, 5.058], [7.385, 0.809, 2.931], [0.915, 0.133, 2.112], [7.305, 5.433, 5.302], [2.369, 0.377, 6.001], [6.573, 0.811, 8.103], [1.699, 4.718, 6.284], [8.405, 8.804, 6.761], [2.203, 2.174, 1.426], [5.836, 0.371, 2.966], [7.122, 4.56, 3.119], [2.315, 8.567, 7.375], [7.242, 2.604, 0.996], [3.875, 6.891, 6.591], [3.924, 6.139, 3.404], [8.761, 7.838, 5.702], [4.586, 3.741, 3.773], [8.606, 5.035, 2.998], [1.375, 8.521, 0.776], [7.931, 3.747, 6.85], [6.564, 6.793, 3.164], [7.629, 8.378, 0.938], [7.689, 3.996, 5.58], [7.614, 4.901, 7.673], [3.202, 2.152, 8.019], [2.688, 3.617, 1.645], [4.314, 3.438, 6.333], [6.388, 4.414, 8.417], [1.325, 1.883, 3.799], [4.403, 1.719, 8.506], [5.624, 7.864, 3.616], [3.441, 5.528, 0.372], [4.522, 1.281, 1.023], [4.999, 1.355, 3.79], [7.911, 1.628, 5.201], [0.455, 3.044, 3.997], [8.774, 5.247, 8.679], [4.702, 1.24, 5.33], [4.191, 7.491, 3.451], [6.471, 0.125, 0.587], [6.392, 5.519, 4.073], [1.713, 3.275, 6.633], [7.904, 2.939, 4.584], [7.687, 1.829, 8.599], [0.81, 6.438, 8.475]], "H": [[6.29, 2.586, 5.951], [4.639, 7.401, 6.015], [4.498, 4.128, 7.141], [2.514, 5.22, 6.77], [1.142, 2.765, 5.869], [5.887, 5.417, 6.656], [1.809, 4.843, 5.226], [4.031, 5.388, 1.273], [6.453, 8.799, 6.129], [2.921, 3.761, 8.498], [1.354, 0.706, 5.847], [1.316, 7.999, 4.01], [1.611, 7.794, 7.131], [7.215, 6.98, 8.36], [5.731, 5.252, 8.577], [3.045, 6.731, 5.912], [4.286, 5.919, 6.811], [3.775, 3.545, 1.681], [8.471, 1.182, 0.149], [5.316, 2.661, 2.284], [0.762, 5.172, 6.542], [3.719, 7.471, 1.083], [0.528, 3.653, 1.025], [5.446, 6.678, 1.267], [5.855, 7.989, 4.674], [4.89, 0.239, 5.675], [1.541, 6.18, 7.74], [0.203, 7.188, 8.015], [8.224, 5.89, 4.971], [2.993, 0.316, 1.476], [0.957, 1.02, 4.314], [8.329, 8.151, 0.179], [0.488, 6.941, 5.928], [4.32, 8.345, 8.064], [5.638, 7.144, 7.844], [5.317, 4.547, 2.101], [2.531, 8.388, 5.304], [5.913, 3.7, 7.781], [4.109, 5.289, 8.386], [2.063, 5.916, 4.154], [0.195, 2.087, 2.043], [7.16, 6.594, 1.128], [0.152, 8.682, 7.651], [8.288, 5.396, 0.8]]}}, "run_times": ["melt and quenches on learned NEPs in LAMMPS, and an anneal on PET-MAD-S 1.6, 6 runs (129 to 130 atoms): 7,698 to 14,787 s each on 4 vCPUs (AMD EPYC).", "r²SCAN+rVV10 relaxation in VASP, 6 runs (129 to 130 atoms): 294 to 1,350 s each on 16 vCPUs (AMD EPYC).", "r²SCAN response to a field in VASP, with no result, 2 runs: 50 to 119 s each on 16 vCPUs (Intel Xeon).", "r²SCAN+rVV10 elastic constants in VASP, 6 runs (129 to 130 atoms): 545 to 1,157 s each on 16 vCPUs (AMD EPYC, Intel Xeon).", "HSE06 levels in VASP, 4 runs (129 to 130 atoms): 54 to 416 s each on 16 vCPUs (AMD EPYC).", "r²SCAN optical spectrum in VASP, 4 runs (129 to 130 atoms): 257 to 823 s each on 16 vCPUs (AMD EPYC).", "r²SCAN response to a field in VASP, 2 runs (129 atoms): 884 to 887 s each on 16 vCPUs (AMD EPYC).", "r²SCAN+rVV10 force constants in VASP, 2 runs (129 atoms): 276 to 1,001 s each on 16 vCPUs (AMD EPYC, Intel Xeon).", "a step, with no result: 1,392 s on 16 vCPUs (Intel Xeon)."]}